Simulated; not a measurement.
{"formula": "SrCu2TiS4", "space_group": "I222", "property": "effective masses", "method": {"name": "r²SCAN without spin–orbit coupling or phonons, as the bare bands' conductivity masses, averaged over each edge's carriers at 300 K", "program": "The DFT code and BoltzTraP2 26.3.1"}, "notes": ["A carrier's mass is the harmonic mean over directions.", "The distance to the next band is the least at one k-point, among the states within 0.1 eV of the edge.", "Coordinates of k are in the reciprocal axes of the conventional cell.", "The remaining notes are on the crystal's structure and ground state.", "r²SCAN puts Cu's and Ag's filled d levels too high, so such a compound's gap is typically 0.6 to 1.1 eV too narrow, and can close."], "caution": "Some of these results are doubtful; see the notes after them.", "values": {"electron_mass_mₑ": 1.5, "electron_masses_by_direction_mₑ": {"along c": 0.79, "along a": 2.2, "along b": 3.9}, "electron_density_of_states_mass_mₑ": 2.0, "effective_density_of_conduction_states_at_300_K_per_cm3": 7.1e+19, "conduction_bottom_at": "zone-boundary point k = (0, 0, 1)", "distance_to_the_next_conduction_band_eV": 0.07, "hole_mass_mₑ": 0.45, "hole_masses_by_direction_mₑ": {"along c": 0.28, "along b": 0.47, "along a": 1.1}, "hole_density_of_states_mass_mₑ": 0.5, "effective_density_of_valence_states_at_300_K_per_cm3": 8.8e+18, "valence_top_at": "zone-boundary point k = (0, 0, 1)", "distance_to_the_next_valence_band_eV": 1.51}, "structure": {"cell": {"a": 6.069, "b": 7.102, "c": 7.888}, "sites": [["Sr", "2a", 0, 0, 0], ["Cu", "4j", 0, 0.5, 0.1592], ["Ti", "2c", 0, 0, 0.5], ["S", "8k", 0.2113, 0.1852, 0.3281]], "relaxed_in": "r²SCAN", "starting_structure": "a calculated one from the Alexandria database"}, "ground_state": {"method": "r²SCAN", "program": "dft", "energy_above_hull_meV_per_atom": 81, "magnetic_order": "none"}, "notes_on_the_results": {"notes": ["The gap of these bands, 0.52 eV, is well under HSE06's with spin–orbit coupling, 1.29, so a light band's mass is probably too light."], "on_the_method": {"known_error": "These bands' gap is far from HSE06's, which our tests don't cover, and a light band's mass can then be off by a factor of two or more."}}, "run_times": {"this_property": ["r²SCAN single point with band energies, 2 runs (8 atoms, 5×5×5 k-mesh): 16 s (bands at 59 k-points) and 19 s (bands at 92 k-points) on 4 vCPUs (AMD EPYC).", "r²SCAN single point with band energies, 4 runs (8 atoms, 5×5×5 k-mesh): from 10 s (bands at 260 k-points) to 13 s (bands at 320 k-points) on 16 vCPUs (AMD EPYC), summing to 47 s.", "BoltzTraP2, band interpolation and Boltzmann transport (8 atoms, 3 bands, 585 irreducible k-points): 21 s on 4 vCPUs (AMD EPYC).", "Together these used 16 vCPU-minutes."]}}